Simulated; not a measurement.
{"formula": "U2RhSi3", "space_group": "P6/mmm", "property": "plasma frequency and Fermi velocity", "method": {"name": "r²SCAN", "program": "The DFT code and BoltzTraP2 26.3.1", "known_error": "In our tests on 28 metals, its plasma frequencies missed the measured ones by 13% in the median and were mostly too high, most of all in the magnets Fe and FeSn, at 1.7 and 2.6 times the measured."}, "notes": ["BoltzTraP2 interpolated the bands from 1456 irreducible k-points. The sums over the Fermi surface are at 300 K, without spin–orbit coupling. The plasma frequency is Drude's, unscreened. All electrons are taken to have one mean free path λ, which isn't calculated. Correlations that make electrons heavier are left out.", "In reality an actinide's 5f bands are much changed by spin–orbit coupling and by correlation, which are left out, so these figures are only a rough guide wherever those bands reach the Fermi level.", "These are the figures of the magnetic order that is given, and can change much with that order.", "The remaining notes are on the crystal's structure and ground state.", "A partly filled 5f shell has several states in r²SCAN, and a calculation can end in one that is up to 0.1 eV per atom above the lowest, with another gap and another ranking of the magnetic orders. In our tests, r²SCAN's volumes for metals with moments on uranium ran from 4% too small to 7% too large.", "DFT can miss strong correlation in the 5f bands of uranium, so the real states at the Fermi level may be quite different.", "r²SCAN can give a metal moments that are too large, or that the real one lacks, and can choose the wrong order."], "caution": "The crystal's structure or ground state is in some doubt; see the notes after the results.", "structure": {"cell": {"a": 8.132, "c": 4.059}, "sites": [["U", "1a", 0, 0, 0], ["U", "3f", 0.5, 0, 0], ["Rh", "2d", "1/3", "2/3", 0.5], ["Si", "6m", 0.1652, 0.3304, 0.5]], "relaxed_in": "r²SCAN", "starting_structure": "a calculated one from the Open Quantum Materials Database"}, "values": {"plasma_frequency_eV": 1.46, "rms_fermi_velocity_1e5_m_per_s": 1.28, "resistivity_times_mean_free_path_1e-16_ohm_m2": 32.9, "lowest_plasma_frequency_eV": 1.44, "highest_plasma_frequency_eV": 1.5, "resistivity_times_mean_free_path_along_best_axis_1e-16_ohm_m2": 31.8, "resistivity_times_mean_free_path_along_worst_axis_1e-16_ohm_m2": 33.5}, "ground_state": {"method": "r²SCAN", "program": "dft", "energy_above_hull_meV_per_atom": 0, "magnetic_order": "antiferromagnetic"}, "notes_on_the_results": {"notes": ["The plasma frequency is 1.44 eV in the ab plane and 1.50 along c, with a root mean square of 1.46.", "The resistivity times λ is 33.5 × 10⁻¹⁶ Ω m² in the ab plane and 31.8 along c, with a harmonic mean of 32.9.", "The remaining notes are on the crystal's structure and ground state.", "The ground state's moments on uranium are the spins alone, without the orbital moments that spin–orbit coupling brings. The real moments on uranium, and their order, may be quite different, and in many such metals they vanish.", "In its magnetic order, a distortion shifts atoms by up to 0.02 Å, which is averaged out in the structure that is given."]}, "run_times": {"this_property": ["r²SCAN single point with band energies, 13 runs (24 atoms, 192 k-points, spin-polarised): from 2.6 min (bands at 39 k-points) to 16 min (bands at 364 k-points) on 16 vCPUs (AMD EPYC), summing to 94 min.", "BoltzTraP2, band interpolation and Boltzmann transport, 5 runs (24 atoms, 28 bands): from 3 s (83 irreducible k-points) to 16 s (1,456 irreducible k-points) on 4 vCPUs (AMD EPYC), summing to 33 s.", "Together these used 25 vCPU-hours."]}}